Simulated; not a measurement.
{"title": "A matched pair for the selective deposition of Mo: MoCl₅, with Si(nPr)(OMe)₃ as the inhibitor, on oxidised W and on SiO₂", "precursor": "MoCl₅ [molybdenum pentachloride]", "inhibitor": "Si(nPr)(OMe)₃ [trimethoxy(propyl)silane]", "co-reactant": "H₂ [hydrogen]", "series": ["Selective deposition: MoCl₅ [molybdenum pentachloride], after Si(nPr)(OMe)₃ [trimethoxy(propyl)silane], on two surfaces. The first is each member in turn, and the second is amorphous SiO₂ with 4.1 OH per nm²", "Selective deposition: MoCl₅ [molybdenum pentachloride], after each inhibitor, on two surfaces. The first is amorphous WO₃ with 4.1 OH per nm² (a model of tungsten's native oxide), and the second is amorphous SiO₂ with 4.1 OH per nm²"], "method": "Plane-wave PAW DFT, on periodic slabs. Learned potentials quenched any glass and proposed the poses and paths, and r²SCAN+rVV10 refined the lowest, so it gives the structures, bond lengths and charges. The other functionals' energies are single points on those structures, with hybrids only where the slab has a gap. A lower pose or path may exist, and only a few sorts of first reaction were searched. On a layer those were up to three sorts at what is left of the surface, and one attack on the inhibitor.", "known_errors": "Such calculations failed our test of whether they predict a measured selectivity. A kinetic rule, which we fixed beforehand, turned their energies into a call of growth on one surface, on the other, or with no selectivity. It was right for 22 of 50 published cases (44%), where always saying “no selectivity” is right for 25. Of the 25 selective cases it got 6 and had 3 backwards, and it called 9 of the other 25 selective. Where all the functionals agreed it was right for 19 of 38. On 24 further cases it got 11, as does that same guess. This tests the slabs, the energies and that rule together, and says nothing of any one energy's accuracy. The simpler comparisons of rates that are given here weren't tested themselves, and neither they nor the methods' agreement should be read as a forecast of whether or where a film grows. Each surface is one small, ideal patch, which is taken to stay as it is. A rate is that of the most reactive site that was found, however scarce, so a face with few such sites can seem as reactive as one with many. Steps, grain boundaries, dirt, later reactions, the precursor's decomposition in the gas and the growth of nuclei are left out, so a ratio of first steps' rates isn't a film's selectivity. This method's transition states missed our check against measurements: r²SCAN+rVV10 put 18 of 19, mostly of small molecules on silicon and metals, lower against the gas than experiments do, and was off by 0.38 eV on average (76% of their mean size, or 3.7 decades in a rate at 250 °C), and rev-vdW-DF2 by 0.30 eV (59%). A second check judged r²SCAN+rVV10's mean errors by pass marks that we fixed beforehand. Its measurements are mostly of small molecules, and its desorptions mostly of weakly bound ones, near 200 K. The 55 free-energy barriers to desorption from metals were 22% off, mostly too high, which passes, but is no better than guessing one value for all (rev-vdW-DF2 was 30% off, mostly too low, and misses). Without Au and Ag r²SCAN+rVV10's error is 32%, which would miss. The 31 on bare oxides and graphite were 18% off, which passes (rev-vdW-DF2 was 29% off, and misses). The 20 prefactors of desorption were 1.5 decades off, mostly too high, which only just passes, but is no better than guessing one value for all. The 16 free-energy barriers to a first reaction on metals were 26% off, mostly too low, which misses (rev-vdW-DF2 was 26% off, mostly too low, and misses). The 14 free-energy barriers to a layer's decomposition on metals were 51% off, mostly too high, which misses, and is no better than guessing one value for all (rev-vdW-DF2 was 50% off, and misses). The worst was four times too high, in a perfect layer that left its fragments no free site, and 3 more layers gave no value. The 10 chances that a precursor reacts at a collision were 4.2 decades off, too high in 8, which misses, and is no better than guessing one value for all (rev-vdW-DF2 was 4.0 decades off, too high in 8, and misses). About half of those references are our estimates from the dose that saturates a face, whereas the calculation is for its best site. The 12 chances that H₂ or CH₄ reacts at a collision with a metal were 1.6 decades off, too high in 12, which passes (rev-vdW-DF2 was 1.0 decades off, too high in 10, and passes). The 43 full layers' densities were 27% off, which misses. On metals the outcome was right for 42 of 43 molecules that react on heating, and 18 of 27 that leave whole, which misses. Another 5 of its slowest cases hadn't ended. No rate was checked for a precursor of Mo, Ru or Hf, on a native oxide, or for any precursor on a layer. The SiO₂ slab isn't in its lowest form. The values here count from the slab as it was prepared, unless they say otherwise.", "definitions": "Energies are electronic ones, in eV, with no zero-point term. A binding energy, a top and a reaction energy count from the surface and the molecule apart, and are negative where they lie lower. A reaction's top is its highest saddle, or what stands in for one, and its products may lie higher still. Its barrier is that top above the whole molecule's bound state, as it's given. No barrier was searched between that state and the gas or a path's start, so the desorption barrier is taken as the binding's size. A reaction's values are those of the site where its path was followed, and its product may lie lower at another. A table of the fastest reaction's rates takes each method's own fastest at each temperature. But on a layer each reaction's way in from the gas was followed too, and gives the top where it's the harder step. A layer's loss counts from the intact layer, with any co-reactant apart. It's that of one of the better-held molecules, so a weaker one may go sooner, and the last ones later. A method that has no value for it is given r²SCAN+rVV10's in the fates. Those and the uptakes are a freshly dosed layer's, before any co-reactant. A star marks what is bound to the surface, and ·H a molecule or ligand that has taken up a hydrogen.", "rates": {"about": "Rates are by transition-state theory, from each named method's energies on r²SCAN+rVV10's structures, with a value for each temperature. The spread is the range of the methods' logarithms. rev-vdW-DF2 and optB88-vdW are close kin, so their agreement shows little. Gases are ideal, with their translation, rigid rotation, symmetry number and spin. Calculated vibrations are r²SCAN+rVV10's harmonic ones, of the whole molecule and of the surface's light atoms that it engages. A small imaginary one counts as real, and any under 50 cm⁻¹ is raised to that. Vibrations from the clean face are r²SCAN+rVV10's harmonic ones for the same sort of state without the inhibitor, so they leave out any entropy that crowding takes. Estimated vibrations come from a rule of ours, which turns a gas's rigid motions into soft vibrations and is fitted to calculated ones, so their prefactors are only typical ones. On 919 calculated states, most of them outside that fit, it misses the free energy's thermal part by 12% on average (about 13-fold in a rate at 280 °C), and by far more with bulky ligands, so it's shifted to match a like calculated state where there is one. Every site is taken to cover 0.2 nm², to match the calculated one, to ignore its neighbours and to trap each molecule that strikes it while it's empty. Desorption follows from that by detailed balance. “At once” marks a constant over kT/h, about 10¹³ s⁻¹, where this theory fails and no spread is given. A reaction's rate is how fast an unreacted site is converted for good, if that were its only reaction. A product can fall back until its by-product leaves, or until a further step uses it up, which is assumed to take a second. Only the time that a site spends unreacted is counted, so a rate can exceed that step's. A layer's group that leaves as a molecule counts as lost only once it's in the gas. The rate includes the wait for a molecule, so it can't exceed the collisions, and methods that all reach that limit may still differ on the barrier. Tunnelling, other conformers and a weakly bound molecule's free gliding are left out, so the spread isn't the whole error. These are single steps on an ideal face, and not rates of growth.", "celsius": [250, 400, 550], "pressures_Pa": {"precursor": 10, "inhibitor": 100, "co-reactant": 100}}, "surfaces": {"oxidised W": {"is": "amorphous WO₃ with 4.1 OH per nm² (a model of tungsten's native oxide)", "note": "This is one patch of 1.5 nm² of one glass, whose sites differ from each other and from other patches'. All of its W is W(VI), where a real native oxide has lower oxides and the metal beneath it, which can take or give electrons.", "slab's_band_edges_from_the_vacuum_eV": {"r²SCAN+rVV10": {"highest_filled": -8.19, "lowest_empty": -5.36}, "HSE06-D3(BJ)": {"highest_filled": -8.97, "lowest_empty": -5.14}}}, "SiO₂": {"is": "amorphous SiO₂ with 4.1 OH per nm²", "note": "This is one patch of 1.5 nm² of one glass, whose sites differ from each other and from other patches'. It has strained small rings, and hollows about 5 Å deep.", "slab's_band_edges_from_the_vacuum_eV": {"r²SCAN+rVV10": {"highest_filled": -8.15, "lowest_empty": -1.93}, "HSE06-D3(BJ)": {"highest_filled": -9.09, "lowest_empty": -1.75}}}}, "precursor_on_the_clean_surfaces": {"oxidised W": {"doubts": ["Some of these results are doubtful; see the notes after them."], "whole_molecule": {"held_by": "1 bond between its Mo and the face's O, 2 bonds between its Cl and the face's W and 1 hydrogen bond between its Cl and the face's H", "shortest_distances_Å": {"its Mo to the face's O": 1.78, "its Cl to the face's W": 2.46, "its Cl to the face's H": 2.29}, "its_most_stretched_bond": "Mo–Cl, by 17%", "bader_charge_of_the_bound_molecule_e": -0.25, "binding_energy_eV": {"r²SCAN+rVV10": -1.43, "rev-vdW-DF2": -1.2, "optB88-vdW": -1.45, "HSE06-D3(BJ)": -1.47, "spread": "0.27 eV (19%)"}, "vibrations": "calculated", "desorption": {"log10_prefactor_per_second_at_400_C": 17.9, "log10_rate_constant_per_second": {"r²SCAN+rVV10": [5.4, 8.2, 9.9], "rev-vdW-DF2": [7.6, 9.9, 11.4], "optB88-vdW": [5.3, 8.1, 9.9], "HSE06-D3(BJ)": [5.1, 7.9, 9.7], "spread": [2.5, 2.0, 1.7]}}}, "fastest_reaction_by_r²SCAN+rVV10_at_400_C": {"equation": "O–H* + MoCl₅ → O–MoCl₄* + HCl", "doubts": ["Some of these results are doubtful; see the notes after them."], "sort": "exchange of its Cl with the face's O–H", "lengths_at_its_top_Å": {"O–H, parting": 2.55, "H–Cl, forming": 1.3, "Mo–O, forming": 1.98}, "reaction_energy_with_the_by_product_in_the_gas_eV": {"r²SCAN+rVV10": 0.18, "rev-vdW-DF2": 0.22, "optB88-vdW": 0.02, "HSE06-D3(BJ)": 0.13, "spread": "0.20 eV (111%)"}, "the_same_with_the_product_settled_to_a_lower_form_which_the_rates_do_not_use_eV": {"r²SCAN+rVV10": -0.74, "rev-vdW-DF2": -0.64, "optB88-vdW": -0.85, "HSE06-D3(BJ)": -0.67, "spread": "0.21 eV (28%)"}, "desorption_barrier_of_the_by_product_eV": {"r²SCAN+rVV10": 0.39, "rev-vdW-DF2": 0.34, "optB88-vdW": 0.4, "HSE06-D3(BJ)": 0.41, "spread": "0.07 eV (18%)"}, "vibrations": "calculated", "log10_prefactor_per_second_at_400_C": 13.8, "notes_on_the_results": {"doubts": ["Another proposed path, which might be lower, came to nothing in DFT."]}}, "other_reactions": [{"equation": "MoCl₅ → MoCl₄* + Cl*", "doubts": ["Some of these results are doubtful; see the notes after them."], "r²SCAN+rVV10": {"reaction_energy_eV": -1.09}, "notes_on_the_results": {"doubts": ["At 400 °C its product mostly falls back.", "Its saddle is very loose, or another motion's."]}}], "notes_on_the_results": {"doubts": ["D3's coefficients for W switch near these structures, by a step of about 0.13 eV for each such atom, so HSE06-D3(BJ)'s values are less sure."]}}, "SiO₂": {"whole_molecule": {"held_by": "1 bond between its Mo and the face's O and 1 hydrogen bond between its Cl and the face's H", "shortest_distances_Å": {"its Mo to the face's O": 2.28, "its Cl to the face's H": 2.11}, "bader_charge_of_the_bound_molecule_e": -0.04, "binding_energy_eV": {"r²SCAN+rVV10": -1.08, "rev-vdW-DF2": -0.9, "optB88-vdW": -1.18, "HSE06-D3(BJ)": -1.15, "spread": "0.28 eV (26%)"}, "vibrations": "calculated", "desorption": {"log10_prefactor_per_second_at_400_C": 17.6, "log10_rate_constant_per_second": {"r²SCAN+rVV10": [8.3, 10.4, 11.7], "rev-vdW-DF2": [10.0, 11.7, 12.8], "optB88-vdW": [7.4, 9.7, 11.1], "HSE06-D3(BJ)": [7.6, 9.9, 11.3], "spread": [2.0, 1.7]}}}, "fastest_reaction_by_r²SCAN+rVV10_at_400_C": {"equation": "O–H* + MoCl₅ → O–MoCl₄* + HCl", "doubts": ["Some of these results are doubtful; see the notes after them."], "sort": "exchange of its Cl with the face's O–H", "lengths_at_its_top_Å": {"O–H, parting": 1.83, "H–Cl, forming": 1.31, "Mo–O, forming": 1.96}, "reaction_energy_with_the_by_product_in_the_gas_eV": {"r²SCAN+rVV10": -0.2, "rev-vdW-DF2": -0.15, "optB88-vdW": -0.4, "HSE06-D3(BJ)": -0.35, "spread": "0.25 eV (125%)"}, "the_same_with_the_product_settled_to_a_lower_form_which_the_rates_do_not_use_eV": {"r²SCAN+rVV10": -0.67, "rev-vdW-DF2": -0.5, "optB88-vdW": -0.65, "HSE06-D3(BJ)": -0.72, "spread": "0.22 eV (33%)"}, "desorption_barrier_of_the_by_product_eV": {"r²SCAN+rVV10": 0.34, "rev-vdW-DF2": 0.31, "optB88-vdW": 0.4, "HSE06-D3(BJ)": 0.37, "spread": "0.09 eV (26%)"}, "vibrations": "calculated", "log10_prefactor_per_second_at_400_C": 13.3, "notes_on_the_results": {"doubts": ["Another proposed path, which might be lower, came to nothing in DFT."]}}, "other_reactions": [{"equation": "MoCl₅ → MoCl₄* + Cl*", "no_result": "DFT followed it, but its top, its product or its rate was unsound, so its values are left out. As calculated it wasn't clearly faster than those that are given, though it might be."}]}}, "inhibitor_on_the_clean_surfaces": {"oxidised W": {"doubts": ["Some of these results are doubtful; see the notes after them."], "whole_molecule": {"held_by": "2 hydrogen bonds between its O and the face's H", "shortest_distances_Å": {"its O to the face's H": 1.56}, "bader_charge_of_the_bound_molecule_e": 0.1, "binding_energy_eV": {"r²SCAN+rVV10": -1.26, "rev-vdW-DF2": -1.13, "optB88-vdW": -1.41, "HSE06-D3(BJ)": -1.22, "ωB97M-V": -1.26, "spread": "0.28 eV (22%)"}, "vibrations": "calculated", "desorption": {"log10_prefactor_per_second_at_400_C": 19.6, "log10_rate_constant_per_second": {"r²SCAN+rVV10": [8.8, 11.2, 12.7], "rev-vdW-DF2": [10.0, 12.2, "at once"], "optB88-vdW": [7.3, 10.1, 11.8], "HSE06-D3(BJ)": [9.2, 11.5, 13.0], "ωB97M-V": [8.8, 11.2, 12.7], "spread": [2.7, 2.1, null]}}}, "fastest_reaction_by_r²SCAN+rVV10_at_400_C": {"equation": "O–H* + Si(nPr)(OMe)₃ → O–Si(nPr)(OMe)₂* + MeOH", "doubts": ["Its top is the highest structure on the lowest way through all that DFT's search calculated, and may be no true saddle.", "Some of these results are doubtful; see the notes after them."], "sort": "exchange of its OMe with the face's O–H", "lengths_at_its_top_Å": {"O–H, parting": 2.2, "Si–O, parting": 1.78, "H–O, forming": 1.02, "Si–O, forming": 2.29}, "reaction_energy_with_the_by_product_in_the_gas_eV": {"r²SCAN+rVV10": -0.79, "rev-vdW-DF2": -0.71, "optB88-vdW": -0.94, "HSE06-D3(BJ)": -0.82, "ωB97M-V": -0.85, "spread": "0.23 eV (29%)"}, "the_same_with_the_product_settled_to_a_lower_form_which_the_rates_do_not_use_eV": {"r²SCAN+rVV10": -0.96, "rev-vdW-DF2": -0.86, "optB88-vdW": -1.09, "HSE06-D3(BJ)": -0.99, "ωB97M-V": -1.0, "spread": "0.23 eV (24%)"}, "desorption_barrier_of_the_by_product_eV": {"r²SCAN+rVV10": 0.96, "rev-vdW-DF2": 0.85, "optB88-vdW": 0.93, "HSE06-D3(BJ)": 0.76, "ωB97M-V": 0.82, "spread": "0.20 eV (21%)"}, "vibrations": "calculated and estimated", "log10_prefactor_per_second_at_400_C": 11.2, "notes_on_the_results": {"doubts": ["An approximate top stands in for its transition state, so its rate is rough."]}}, "other_reactions": [{"equation": "Si(nPr)(OMe)₃ → Si(nPr)(OMe)₂* + OMe*", "doubts": ["Some of these results are doubtful; see the notes after them."], "r²SCAN+rVV10": {"reaction_energy_eV": -1.35}, "notes_on_the_results": {"doubts": ["At 400 °C its product mostly falls back.", "Its saddle is DFT's version of a proposed path's top, and wasn't joined to the reactants and the product, so a higher one may lie on the way."]}}], "notes_on_the_results": {"doubts": ["D3's coefficients for W switch near these structures, by a step of about 0.13 eV for each such atom, so HSE06-D3(BJ)'s values are less sure."]}}, "SiO₂": {"whole_molecule": {"held_by": "2 hydrogen bonds between its O and the face's H", "shortest_distances_Å": {"its O to the face's H": 1.68}, "bader_charge_of_the_bound_molecule_e": 0.07, "binding_energy_eV": {"r²SCAN+rVV10": -1.42, "rev-vdW-DF2": -1.36, "optB88-vdW": -1.7, "HSE06-D3(BJ)": -1.54, "ωB97M-V": -1.47, "spread": "0.34 eV (24%)"}, "vibrations": "calculated", "desorption": {"log10_prefactor_per_second_at_400_C": 20.3, "log10_rate_constant_per_second": {"r²SCAN+rVV10": [7.8, 10.6, 12.4], "rev-vdW-DF2": [11.1, 12.8], "optB88-vdW": [5.2, 10.7], "HSE06-D3(BJ)": [6.7, 9.7, 11.6], "ωB97M-V": [7.4, 10.3, 12.1]}}}, "fastest_reaction_by_r²SCAN+rVV10_at_400_C": {"equation": "O–H* + Si(nPr)(OMe)₃ → O–Si(nPr)(OMe)₂* + MeOH", "sort": "exchange of its OMe with the face's O–H", "lengths_at_its_top_Å": {"O–H, parting": 1.36, "Si–O, parting": 1.78, "H–O, forming": 1.08, "Si–O, forming": 2.09}, "reaction_energy_with_the_by_product_in_the_gas_eV": {"r²SCAN+rVV10": -0.9, "rev-vdW-DF2": -0.85, "optB88-vdW": -1.02, "HSE06-D3(BJ)": -1.0, "ωB97M-V": -0.91, "spread": "0.17 eV (19%)"}, "desorption_barrier_of_the_by_product_eV": {"r²SCAN+rVV10": 0.4, "optB88-vdW": 0.43, "HSE06-D3(BJ)": 0.33, "ωB97M-V": 0.39}, "vibrations": "calculated", "log10_prefactor_per_second_at_400_C": 12.0}}}, "inhibitor_layers": {"oxidised W": {"form": "a layer of SiC₅H₁₃O₂ from Si(nPr)(OMe)₃, held by Si–O bonds, in place of some of the face's H (Si(nPr)(OMe)₃ + H* → SiC₅H₁₃O₂* + CH₄O)", "doubts": ["Some of these results are doubtful; see the notes after them."], "molecules_in_the_cell": 3, "molecules_per_nm2": 2.0, "height_Å": 4.8, "bonds_to_the_face": {"Si–O": {"for_each_molecule": 1.0, "mean_Å": 1.64}}, "hydrogen_bonds": {"the face's O–H to its O": {"for_each_molecule": 0.3, "mean_Å": 1.74}}, "share_of_the_face_hidden_from_above": 0.86, "widest_opening_from_above_Å": 1.9, "widest_opening_with_one_missing_Å": 4.7, "face's_protons_left_in_the_cell": {"O–H": 3}, "energy_of_adding_the_first_eV": {"r²SCAN+rVV10": -0.96, "rev-vdW-DF2": -0.84, "optB88-vdW": -1.08, "HSE06-D3(BJ)": -0.95, "ωB97M-V": -0.99, "spread": "0.24 eV (25%)"}, "loss_by_heat": {"equation": "C₅H₁₃O₃Si* + H* → C₅H₁₄O₃Si", "doubts": ["Some of these results are doubtful; see the notes after them."], "reaction_energy_with_the_by_product_in_the_gas_eV": {"r²SCAN+rVV10": 2.54, "rev-vdW-DF2": 2.21, "optB88-vdW": 2.65, "HSE06-D3(BJ)": 2.22, "ωB97M-V": 2.7, "spread": "0.49 eV (19%)"}, "vibrations": "calculated", "log10_rate_per_molecule_per_second": {"r²SCAN+rVV10": [-5.5, -1.4, 1.2], "rev-vdW-DF2": [-3.7, -0.1, 2.3], "optB88-vdW": [-4.6, -0.4, 2.0], "HSE06-D3(BJ)": [-4.5, -0.6, 1.8], "ωB97M-V": [-2.5, 0.3]}, "notes_on_the_results": {"doubts": ["D3's coefficients for W switch near these structures, by a step of about 0.13 eV for each such atom, so HSE06-D3(BJ)'s values are less sure.", "The layer is crowded, in that its weakest molecule gains 0.3 eV less than a lone one in r²SCAN+rVV10. Any one molecule's loss can relieve that, so a fast loss may only thin the layer."]}}, "loss_by_H₂": {"equation": "C₅H₁₃O₃Si* + H₂ → C₅H₁₄O₃Si + H*", "doubts": ["Some of these results are doubtful; see the notes after them."], "reaction_energy_with_the_by_product_in_the_gas_eV": {"r²SCAN+rVV10": 2.27, "rev-vdW-DF2": 2.12, "optB88-vdW": 2.54, "HSE06-D3(BJ)": 2.2, "ωB97M-V": 2.19, "spread": "0.42 eV (19%)"}, "vibrations": "calculated", "log10_rate_per_molecule_per_second": {"r²SCAN+rVV10": [-16.6, -12.2, -9.3], "rev-vdW-DF2": [-16.1, -11.8, -9.0], "optB88-vdW": [-16.6, -12.1, -9.3], "HSE06-D3(BJ)": [-16.3, -11.9, -9.1], "ωB97M-V": [-18.2, -13.4, -10.3], "spread": [2.1, 1.6, 1.3]}, "notes_on_the_results": {"doubts": ["D3's coefficients for W switch near these structures, by a step of about 0.13 eV for each such atom, so HSE06-D3(BJ)'s values are less sure.", "The layer is crowded, in that its weakest molecule gains 0.3 eV less than a lone one in r²SCAN+rVV10. Any one molecule's loss can relieve that, so a fast loss may only thin the layer."]}}, "notes_on_the_results": {"doubts": ["D3's coefficients for W switch near these structures, by a step of about 0.13 eV for each such atom, so HSE06-D3(BJ)'s values are less sure."]}}, "SiO₂": {"form": "a layer of SiC₅H₁₃O₂ from Si(nPr)(OMe)₃, held by Si–O bonds, in place of some of the face's H (Si(nPr)(OMe)₃ + H* → SiC₅H₁₃O₂* + CH₄O)", "molecules_in_the_cell": 4, "molecules_per_nm2": 2.8, "height_Å": 4.7, "bonds_to_the_face": {"Si–O": {"for_each_molecule": 1.0, "mean_Å": 1.64}}, "hydrogen_bonds": {"the face's O–H to its O": {"for_each_molecule": 0.2, "mean_Å": 1.66}}, "share_of_the_face_hidden_from_above": 0.97, "widest_opening_from_above_Å": 0.7, "widest_opening_with_one_missing_Å": 4.2, "face's_protons_left_in_the_cell": {"O–H": 2}, "energy_of_adding_the_first_eV": {"r²SCAN+rVV10": -0.97, "rev-vdW-DF2": -0.94, "optB88-vdW": -1.12, "HSE06-D3(BJ)": -1.1, "ωB97M-V": -1.0, "spread": "0.18 eV (19%)"}, "loss_by_heat": {"equation": "C₅H₁₃O₂Si* + H* → C₃H₈ + C₂H₆O₂Si*", "doubts": ["The step C₅H₁₃O₂Si* + H* → C₃H₈ + C₂H₆O₂Si* uses up a cell's 2 remaining acidic H, so by itself it can take at most 2 of its 4 molecules, and only thins the layer.", "Some of these results are doubtful; see the notes after them."], "reaction_energy_with_the_by_product_in_the_gas_eV": {"r²SCAN+rVV10": -0.63, "rev-vdW-DF2": -0.66, "optB88-vdW": -0.49, "HSE06-D3(BJ)": -0.66, "ωB97M-V": -0.55, "spread": "0.17 eV (27%)"}, "vibrations": "calculated", "log10_rate_per_molecule_per_second": {"r²SCAN+rVV10": [-11.5, -6.1, -2.7], "rev-vdW-DF2": [-10.9, -5.7, -2.3], "optB88-vdW": [-11.9, -6.5, -3.0], "HSE06-D3(BJ)": [-12.1, -6.6, -3.1], "ωB97M-V": [-13.3, -7.5, -3.8], "spread": [2.4, 1.8, 1.5]}, "notes_on_the_results": {"doubts": ["A stretch of its way has no located saddle, and a higher one may lie there.", "The step C₅H₁₃O₃Si* + H* → C₅H₁₄O₃Si uses up a cell's 2 remaining acidic H, so by itself it can take at most 2 of its 4 molecules, and only thins the layer.", "The layer is crowded, in that its weakest molecule gains 0.3 eV less than a lone one in r²SCAN+rVV10. Any one molecule's loss can relieve that, so a fast loss may only thin the layer."]}}, "loss_by_H₂": {"equation": "C₅H₁₃O₂Si* + H₂ → C₅H₁₄O₂Si + H*", "doubts": ["Some of these results are doubtful; see the notes after them."], "reaction_energy_with_the_by_product_in_the_gas_eV": {"r²SCAN+rVV10": 2.1, "rev-vdW-DF2": 1.87, "optB88-vdW": 2.33, "HSE06-D3(BJ)": 1.99, "ωB97M-V": 2.19, "spread": "0.46 eV (22%)"}, "vibrations": "calculated", "log10_rate_per_molecule_per_second": {"r²SCAN+rVV10": [-22.1, -16.5, -12.9], "rev-vdW-DF2": [-21.6, -16.1], "optB88-vdW": [-22.2, -16.6, -13.0], "HSE06-D3(BJ)": [-22.1, -16.5, -12.9], "ωB97M-V": [-22.9, -17.1, -13.5]}, "notes_on_the_results": {"doubts": ["This is of H₂'s binding. No bound state of the whole molecule was found.", "The layer is crowded, in that its weakest molecule gains 0.3 eV less than a lone one in r²SCAN+rVV10. Any one molecule's loss can relieve that, so a fast loss may only thin the layer."]}}, "notes_on_the_results": {"doubts": ["By r²SCAN+rVV10 this form wouldn't be taken up in 100 s at 100 Pa and then stay for a second, between 100 and 300 °C, so the layer may not form."]}}}, "precursor_on_a_full_layer": {"oxidised W": {"note": "These take the layer as given, though r²SCAN+rVV10 doesn't show it to stay at 550 °C.", "doubts": ["Some of these results are doubtful; see the notes after them."], "whole_molecule": {"held_by": "no bond or hydrogen bond, going by distances", "shortest_distances_Å": {"its Cl to an inhibitor's H": 2.73}, "height_of_its_Mo_above_the_undisturbed_layer's_highest_heavy_atom_Å": 1.1, "bader_charge_of_the_bound_molecule_e": -0.01, "binding_energy_eV": {"r²SCAN+rVV10": -0.55, "rev-vdW-DF2": -0.5, "optB88-vdW": -0.72, "HSE06-D3(BJ)": -0.67, "spread": "0.22 eV (40%)"}, "vibrations": "estimated", "desorption": {"log10_rate_constant_per_second": {"r²SCAN+rVV10": ["at once", "at once"], "rev-vdW-DF2": ["at once", "at once", "at once"], "optB88-vdW": [11.0, 12.2, 13.0], "HSE06-D3(BJ)": [11.5, "at once"]}}}, "notes_on_the_results": {"doubts": ["D3's coefficients for W switch near these structures, by a step of about 0.14 eV for each such atom, so HSE06-D3(BJ)'s values are less sure."]}}, "SiO₂": {"note": "These take the layer as given, though r²SCAN+rVV10 doesn't show it to stay at 250 or 400 or 550 °C.", "not_searched": ["The clean face's reaction MoCl₅ → MoCl₄* + Cl* wasn't searched here."], "whole_molecule": {"held_by": "no bond or hydrogen bond, going by distances", "shortest_distances_Å": {"its Cl to an inhibitor's H": 2.76}, "height_of_its_Mo_above_the_undisturbed_layer's_highest_heavy_atom_Å": 1.6, "bader_charge_of_the_bound_molecule_e": -0.02, "binding_energy_eV": {"r²SCAN+rVV10": -0.54, "rev-vdW-DF2": -0.48, "optB88-vdW": -0.68, "HSE06-D3(BJ)": -0.62, "spread": "0.20 eV (37%)"}, "vibrations": "estimated", "desorption": {"log10_rate_constant_per_second": {"r²SCAN+rVV10": [12.7, "at once", "at once"], "rev-vdW-DF2": ["at once", "at once", "at once"], "optB88-vdW": [11.4, "at once"], "HSE06-D3(BJ)": [11.9, 13.0, "at once"]}}}, "other_reactions": [{"equation": "O–H* + MoCl₅ → O–MoCl₄* + HCl", "doubts": ["Its way in between the inhibitors wasn't followed all the way from the gas, and may have a higher point."], "r²SCAN+rVV10": {"reaction_energy_with_the_by_product_in_the_gas_eV": 1.54}, "notes_on_the_results": {"doubts": ["In DFT its products didn't keep the equation's bonds while they lay together on the surface, so only their energy apart is given."]}}]}}, "precursor_on_a_layer_with_one_molecule_missing": {"oxidised W": {"note": "These take the layer as given, though r²SCAN+rVV10 doesn't show it to stay at 550 °C.", "doubts": ["Some of these results are doubtful; see the notes after them."], "whole_molecule": {"held_by": "bonding of its Mo to an inhibitor's O", "shortest_distances_Å": {"its Mo to an inhibitor's O": 2.28}, "height_of_its_Mo_above_the_undisturbed_layer's_highest_heavy_atom_Å": -0.4, "bader_charge_of_the_bound_molecule_e": -0.09, "binding_energy_eV": {"r²SCAN+rVV10": -0.95, "rev-vdW-DF2": -0.85, "optB88-vdW": -1.1, "HSE06-D3(BJ)": -1.07, "spread": "0.25 eV (26%)"}, "vibrations": "estimated", "desorption": {"log10_prefactor_per_second_at_400_C": 17.3, "log10_rate_constant_per_second": {"r²SCAN+rVV10": [9.1, 10.9, 12.1], "rev-vdW-DF2": [10.0, 11.6], "optB88-vdW": [7.6, 9.8, 11.1], "HSE06-D3(BJ)": [7.9, 10.0, 11.3]}}}, "other_reactions": [{"equation": "MoCl₅ → MoCl₄* + Cl*", "notes_on_the_results": {"doubts": ["It rises to its products, with no saddle.", "At 400 °C its product mostly falls back."]}}, {"equation": "O–[C₅H₁₃O₂Si]* + MoCl₅ → O–MoCl₄* + [C₅H₁₃O₂Si]Cl, where the inhibitor's group is in square brackets", "doubts": ["Some of these results are doubtful; see the notes after them."], "notes_on_the_results": {"doubts": ["Its saddle wasn't followed down to the reactants and the products."]}}], "notes_on_the_results": {"doubts": ["D3's coefficients for W switch near these structures, by a step of about 0.13 eV for each such atom, so HSE06-D3(BJ)'s values are less sure."]}}, "SiO₂": {"note": "These take the layer as given, though r²SCAN+rVV10 doesn't show it to stay at 250 or 400 or 550 °C.", "not_searched": ["The clean face's reaction MoCl₅ → MoCl₄* + Cl* wasn't searched here."], "whole_molecule": {"held_by": "bonding of its Mo to the face's O", "shortest_distances_Å": {"its Mo to the face's O": 2.37}, "height_of_its_Mo_above_the_undisturbed_layer's_highest_heavy_atom_Å": -2.2, "bader_charge_of_the_bound_molecule_e": -0.08, "binding_energy_eV": {"r²SCAN+rVV10": -1.16, "rev-vdW-DF2": -0.99, "optB88-vdW": -1.34, "HSE06-D3(BJ)": -1.22, "spread": "0.35 eV (30%)"}, "vibrations": "estimated", "desorption": {"log10_prefactor_per_second_at_400_C": 18.0, "log10_rate_constant_per_second": {"r²SCAN+rVV10": [7.3, 9.7, 11.2], "rev-vdW-DF2": [8.9, 10.9, 12.2], "optB88-vdW": [5.5, 8.3, 10.1], "HSE06-D3(BJ)": [6.7, 9.2]}}}, "fastest_reaction_by_r²SCAN+rVV10_at_400_C": {"equation": "O–H* + MoCl₅ → O–MoCl₄* + HCl", "sort": "exchange of its Cl with the face's O–H", "lengths_at_its_top_Å": {"O–H, parting": 1.52, "H–Cl, forming": 1.36, "Mo–O, forming": 1.9}, "vibrations": "calculated and from the clean face and estimated", "log10_prefactor_per_second_at_400_C": 13.2}, "other_reactions": [{"equation": "O–[C₅H₁₃O₂Si]* + MoCl₅ → O–MoCl₄* + [C₅H₁₃O₂Si]Cl, where the inhibitor's group is in square brackets"}]}}, "comparison": {"about": "These are calculated steps on ideal slabs, and no forecast of whether or where a film grows, even where the methods agree. A rule that we built on such steps called 22 of 50 published cases of selective deposition rightly (44%), where always saying “no selectivity” gets 25. What follows comes from the same states as the rates above. The precursor's uptake is how often an empty site gains it for at least a second. Where the bound molecule stays that long, every collision is assumed to count, less any that a calculated saddle before that state turns back. Otherwise it's the collisions times the chance of its likeliest reaction that leaves its central atom there. It has a range where a product can fall back or carry that atom off, or where the whole molecule, if it ignored its neighbours, would fill most sites but leaves within a second, as the further step that uses that state up takes a second or no time. Where r²SCAN+rVV10 has a by-product leave within that second, its calculated exit is the further step, and gives no range. By our own criterion the inhibitor stays where a lone molecule takes the layer's form within 100 s at 100 Pa, and then can't return to the gas within a second. A form that loses an H to a metal, or an acidic one to a bare metallic nitride's N or a metal's adsorbed O (whose hop to the metal is assumed), stays instead unless it's over 0.2 eV uphill in free energy, with that H adsorbed or gone as H₂ at 0.1 Pa, and always where we lack the H's energy. The layer is then taken to be complete, unless heat removes one of its molecules, or takes one over the top of a scission on a metal (other than a β hydrogen's), within a second, which may only thin it, and the precursor then has no rate. Nor has it where a form that wouldn't last crosses such a top, or loses one of two fragments other than H, sooner than it returns to the gas. Otherwise, where no form stays the surface is taken to be clean, though a few molecules may still break there, and where only another form does, whose layer wasn't calculated, the precursor has no rate. A layer is full by our own cut-off on what a further molecule gains, and a missing molecule's site is as it was before the inhibitor came. Further bonds, cross-links and reactions of a molecule's leftover ligands are left out, and only a few sorts of loss were searched. A form that has given off a by-product is assumed not to return, though on a hydroxylated oxide it might, by taking a neighbouring OH's proton.", "the_inhibitor's_fate": {"oxidised W": {"r²SCAN+rVV10": ["stays", "stays", "thins or decomposes"], "rev-vdW-DF2": ["stays", "stays", "thins or decomposes"], "optB88-vdW": ["stays", "stays", "thins or decomposes"], "HSE06-D3(BJ)": ["stays", "stays", "thins or decomposes"], "ωB97M-V": ["stays", "stays", "thins or decomposes"]}, "SiO₂": {"r²SCAN+rVV10": ["reacts too slowly to stay", "reacts too slowly to stay", "reacts too slowly to stay"], "rev-vdW-DF2": ["reacts too slowly to stay", "reacts too slowly to stay", "reacts too slowly to stay"], "optB88-vdW": ["stays", "stays", "reacts too slowly to stay"], "HSE06-D3(BJ)": ["reacts too slowly to stay", "reacts too slowly to stay", "reacts too slowly to stay"], "ωB97M-V": ["reacts too slowly to stay", "reacts too slowly to stay", "reacts too slowly to stay"]}}, "log10_of_the_precursor's_uptake_on_oxidised W_over_that_on_SiO₂": {"without the inhibitor": {"r²SCAN+rVV10": ["-2.5 to 1.0", "-1.7 to 1.6", "-1.3 to 1.6"], "rev-vdW-DF2": ["-2.3 to 1.5", "-1.6 to 1.4", "-1.3 to 1.2"], "optB88-vdW": ["-1.9 to 0.0", "-1.8 to 0.4", "-1.5 to 0.7"], "HSE06-D3(BJ)": ["-2.7 to 0.3", "-2.0 to 1.1", "-1.6 to 1.6"], "spread": [1.5, 1.2, 0.9]}}, "at_400_C": {"the inhibitor": "By r²SCAN+rVV10, on oxidised W the inhibitor stays, and on SiO₂ it reacts too slowly to stay. On oxidised W the inhibitor's own barrier is rough, as its top is no saddle. On oxidised W heat removes a better-held molecule of the layer in about 10^1 s (C₅H₁₃O₃Si* + H* → C₅H₁₄O₃Si, +2.5 eV), which may only thin it, as it's crowded. What that leaves can differ from the calculated gap. On oxidised W each of its molecules keeps a reactive group on its Si, whose further reactions are left out. On SiO₂ the inhibitor would react in about 10^3.2 s, so a longer dose or a slightly lower barrier would leave some of it. By optB88-vdW, on SiO₂ it stays.", "without the inhibitor": "By r²SCAN+rVV10, on oxidised W the precursor is taken up by reacting (O–H* + MoCl₅ → O–MoCl₄* + HCl), at about 10^1 s⁻¹, or at about 10^4 s⁻¹ if the product of another path (MoCl₅ → MoCl₄* + Cl*), which can fall back, is used up at once. On oxidised W that reaction may have an easier way than the one that is given, so the rate may be too low. On SiO₂ the precursor is taken up by reacting (O–H* + MoCl₅ → O–MoCl₄* + HCl), at about 10^2 s⁻¹. On SiO₂ that reaction may have an easier way than the one that is given, so the rate may be too low. Its calculated uptake is left undecided between the two by all 4 methods. It's over 1 s⁻¹ on both by r²SCAN+rVV10, optB88-vdW and HSE06-D3(BJ)."}}, "run_times": {"about": "Measured hours of all the calculations that this pair draws on, most of which other records share. A card is a GPU.", "programs": ["dft", "dft", "PET-MAD-S 1.6.0", "dft-python", "simple-dftd3 1.7"], "r²SCAN+rVV10": {"core_hours": 1866.62}, "rev-vdW-DF2": {"core_hours": 70.7}, "optB88-vdW": {"core_hours": 67.09}, "HSE06-D3(BJ)": {"core_hours": 265.48, "card_hours": 0.36}, "ωB97M-V": {"core_hours": 527.78, "card_hours": 0.27}, "searches, and other runs": {"core_hours": 1051.76, "card_hours": 0.36}}}